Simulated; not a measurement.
{"formula": "NaBaAs", "space_group": "P-62m", "property": "relaxed structure and formation energy", "method": {"name": "r²SCAN+rVV10", "program": "dft"}, "notes": ["A learned potential took the relaxation's first steps, and DFT finished it. No distortion of lower symmetry was looked for, except any that an order of spins or orbitals brings, so the crystal may be unstable against one.", "The hull is built from a list of measured and predicted phases of these elements, in the same method. Most of those were relaxed by a learned potential and then loosely by DFT, which in a few left the potential's cell as it was.", "A label such as As1 counts that element's sites, in the structure's order.", "The formation energy is relative to bcc Na, bcc Ba and grey As.", "The gap in r²SCAN+rVV10 is typically 20 to 30% too narrow, by our tests."], "values": {"formation_energy_eV_per_atom": -1.082, "energy_above_hull_meV_per_atom": 0, "cohesive_energy_eV_per_atom": 3.22, "band_gap_eV": 1.16, "gap_is_direct": true, "least_direct_gap_eV": 1.16, "density_g_per_cm3": 4.37, "volume_Å3_per_atom": 29.83, "magnetic_order": "none", "dimensions_of_bonding": 3, "is_polar": false, "nearest_neighbours_Å": {"Na–As": 3.08, "Ba–As": 3.35}, "neighbours": {"Na": "4 As (2 at 3.08 and 2 at 3.12 Å) [NaAs₄ tetrahedron, angles 96 to 115°]", "Ba": "5 As (1 at 3.35 and 4 at 3.40 Å) [BaAs₅ square pyramid]", "As1": "6 Na at 3.08 Å and 3 Ba at 3.35 Å", "As2": "3 Na at 3.12 Å and 6 Ba at 3.40 Å [AsNa₃Ba₆ tricapped trigonal prism]"}, "shortest_distances_of_other_pairs_Å": {"Na–Na": 3.37, "Na–Ba": 3.66}, "lowest_mixture_of_other_formulas": [{"formula": "Na4BaAs2", "space_group": "R-3m", "share_of_atoms": 0.583, "formation_energy_eV_per_atom": -0.757, "structure_is_from": "Alexandria"}, {"formula": "Ba3As2", "space_group": "I-42d", "share_of_atoms": 0.417, "formation_energy_eV_per_atom": -1.353, "structure_is_by_analogy": true}], "energy_above_that_mixture_meV_per_atom": -77}, "structure": {"cell": {"a": 8.062, "c": 4.769}, "sites": [["Na", "3f", 0.2414, 0, 0], ["Ba", "3g", 0.585, 0, 0.5], ["As", "1b", 0, 0, 0.5], ["As", "2c", "1/3", "2/3", 0]], "relaxed_in": "r²SCAN+rVV10", "before_relaxation": {"source": "a calculated one, made by putting other elements into a structure from the Materials Project or the Crystallography Open Database and relaxing it with the learned potential PET-OMat", "space_group": "P-62m", "cell": {"a": 8.179, "c": 4.812}, "sites": [["Na", "3f", 0.2425, 0, 0], ["Ba", "3g", 0.5876, 0, 0.5], ["As", "1b", 0, 0, 0.5], ["As", "2c", "1/3", "2/3", 0]]}}, "notes_on_the_results": {"notes": ["Through its 4 As, Na shares edges with 2 Na and 6 Ba, and corners with 10 Na (Na–As–Na 102 to 143°) and 6 Ba. Through its 5 As, Ba shares edges with 6 Na and 6 Ba, and corners with 6 Na and 10 Ba (Ba–As–Ba 120 to 138°).", "Learned potentials relaxed some other structures of this formula and put them higher, and DFT didn't calculate them. The nearest are in space groups F-43m and P-6m2, and are estimated to lie about 70 and 150 meV per atom higher.", "The relaxed crystal is itself among the listed phases, one built by analogy with a form of NaBaP.", "No moments survive from a start with parallel spins.", "The band gap is direct, at Γ."], "on_the_method": {"known_error": "On compounds with a large volume per atom in our tests, it missed measured formation enthalpies by 0.06 eV per atom and volumes by 1.7% on average. Its competing phases and elements may have used any of our builds. Put on one zero, their energies agreed within 0.13 meV per atom in nine of ten, but about one magnetic run in fifty ended in another state."}}, "run_times": {"relaxation_and_ground_state": ["The learned potential PET-MAD, first guess at the structure, which DFT may not use (9 atoms): 10 s on 4 vCPUs (AMD EPYC).", "r²SCAN+rVV10 single point, 2 runs (9 atoms): 12 s (200 k-points) and 20 s (45 k-points, spin-polarised) on 4 vCPUs (Intel Xeon).", "r²SCAN+rVV10 relaxation (9 atoms, 45 k-points, 5 steps): 14 s on 4 vCPUs (Intel Xeon).", "r²SCAN+rVV10 single point with band energies, 2 runs (9 atoms, 45 k-points): 19 s (bands at 3 k-points) and 29 s (bands at 49 k-points) on 4 vCPUs (Intel Xeon).", "Together these used 6.9 vCPU-minutes."]}}